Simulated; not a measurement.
{"formula": "Y4Ga2O9", "space_group": "P2_1/c", "property": "point defect", "of": {"defect": "Y vacancy", "site": ["Y", "4e", 0.4079, 0.6309, 0.058]}, "method": {"name": "HSE06 supercell at one k-point, with the atoms held where r²SCAN left them after a search in PBEsol, and corrected for its size", "program": "VASP 6.6.1, with our DFT code for the band gap and the permittivities, and pydefect 0.10.1 for the correction", "known_error": "This sort of defect wasn't checked systematically, but donors' levels deeper than 0.1 eV were 0.3 eV from measured ones on average, and anion vacancies' 0.5 eV; it binds localised holes less deeply than our study in r²SCAN, by up to 2 eV in the widest gaps."}, "notes": ["At a charge of −1 or above, the vacancy's holes can bond the anions around it in many ways. So further starting structures brought those anions together, or moved one towards the empty site. The most promising new structures, if any, were also relaxed in r²SCAN, and count where it finds them clearly lower. A still lower one isn't ruled out.", "Only the nearest neighbours are listed, so longer bonds may be left out.", "The remaining notes are on the crystal's structure and ground state.", "The gap in r²SCAN is typically 20 to 30% too narrow, by our tests."], "caution": "Some of these results are doubtful; see the notes after them.", "structure": {"cell": {"a": 7.359, "b": 10.535, "c": 11.307, "beta": 107.87}, "sites": [["Y", "4e", 0.0841, 0.115, 0.4095], ["Y", "4e", 0.236, 0.6183, 0.7201], ["Y", "4e", 0.2741, 0.1001, 0.7995], ["Y", "4e", 0.4079, 0.6309, 0.058], ["Ga", "4e", 0.0851, 0.6729, 0.3914], ["Ga", "4e", 0.4463, 0.1678, 0.1209], ["O", "4e", 0.0251, 0.5149, 0.3266], ["O", "4e", 0.0351, 0.2345, 0.7478], ["O", "4e", 0.1179, 0.7393, 0.5455], ["O", "4e", 0.1882, 0.0058, 0.6052], ["O", "4e", 0.3136, 0.2356, 0.9719], ["O", "4e", 0.3213, 0.7315, 0.387], ["O", "4e", 0.3342, 0.0009, 0.3915], ["O", "4e", 0.4333, -0.0018, 0.141], ["O", "4e", 0.4783, 0.2467, 0.7688]], "relaxed_in": "r²SCAN", "starting_structure": "a calculated one from the Materials Project"}, "values": {"host_band_gap_eV": 5.34, "stable_charges": [3, 1, 0, -1, -3], "further_charges_may_be_stable": true, "transition_levels": [{"charges": "+3/+1", "above_valence_band_eV": 0.74, "below_conduction_band_eV": 4.6}, {"charges": "+1/0", "above_valence_band_eV": 1.39, "below_conduction_band_eV": 3.95}, {"charges": "0/-1", "above_valence_band_eV": 1.48, "below_conduction_band_eV": 3.86}, {"charges": "-1/-3", "above_valence_band_eV": 1.59, "below_conduction_band_eV": 3.75}]}, "ground_state": {"method": "r²SCAN", "program": "our DFT code", "energy_above_hull_meV_per_atom": 29, "magnetic_order": "none"}, "notes_on_the_results": {"notes": ["Charges from +3 to −3 were calculated, in a supercell of 120 atoms whose images lie 11.4 Å apart. There, at one mean-value k-point, away from Γ, VASP relaxed 66 defect structures with PBEsol, and then, with r²SCAN, the best at each charge that the defect held. A relaxation stops, often at its first step in the second functional, once it is predicted to gain under 4 meV more in the first or 8 meV in the second, and that gain is counted. One that runs out of steps may have up to 50 meV left. The size correction (after Kumagai and Oba) uses a static permittivity of 12.8 to 14.7 by axis. Of three sites it is on the one that is lowest at a charge of −3, by 0.61 and 0.82 eV in PBEsol. Its other charges were started only there, and on another site its levels may differ. Of the four sites that Y has, only three were calculated.", "VASP then ran HSE06 on eight of the defect's structures and on the perfect cell, with the atoms held. Those are the states that were stable in r²SCAN or might become so, and the hybrid hasn't tested any other charge. The valence-band top is the perfect cell's highest level, moved by r²SCAN's step from its k-point to the true top, and the gap of 5.3 eV is HSE06's by our DFT code.", "As the Fermi level rises through the gap, the defect's charge goes from +3 to +1, then 0, then −1, then −3. (+3/+1) lies 0.74 eV above the valence-band top and 4.60 eV below the conduction-band bottom. It takes more than one electron at once (negative U), and there the charge +2 lies 0.19 eV higher. (+1/0) lies 1.39 eV above the valence-band top and 3.95 eV below the conduction-band bottom. (0/−1) lies 1.48 eV above the valence-band top and 3.86 eV below the conduction-band bottom. (−1/−3) lies 1.59 eV above the valence-band top and 3.75 eV below the conduction-band bottom. It takes more than one electron at once, but there the charge −2 lies 0.05 eV higher, so near that a negative U isn't shown.", "Counting from the valence-band top, the study from r²SCAN's energies, in the same gap, has (+3/+2) at 0.51 eV; (+2/+1) at 0.76 eV; (+1/−2) unsettled at 1.25 eV; (−2/−3) at 1.93 eV. That study's energy at a charge of −2 isn't plain r²SCAN's, whose self-interaction tends to spread a carrier. The trapped hole's energy is taken from its orbital, as calculated in the same structure without that carrier.", "At a charge of −3, its 7 nearest O (at first 2.27 to 2.59 Å away) move by 0.2 to 0.5 Å outwards. At a charge of −1, one O atom nearby moves 1.1 Å, and then has 1 O at 1.50 Å, while one other O atom moves 1.0 Å. At a charge of 0, with one unpaired electron and 92% of the atoms' spin on two O, one O atom nearby moves 1.2 Å, and then has 1 O at 1.34 Å, while one other O atom moves 1.0 Å. At a charge of +1, one O atom nearby moves 2.2 Å, into the empty site, and then has 2 O at 1.49 Å. At a charge of +3, one O atom nearby moves 2.2 Å, into the empty site, and then has 2 O at 1.48 Å, while one other O atom moves 1.3 Å towards the site, and 5 atoms have between them formed 3 O–O bonds of 1.48 Å.", "At a charge of +2, HSE06 leaves a force of 2.2 eV/Å, net of any in the perfect cell, on an atom of a localised state that misses being stable by 0.19 eV, so that state might gain up to some tenths of an eV by relaxing. With self-interaction taken out, the study in r²SCAN traps a hole 1.93 eV from the valence-band top, at a charge of −2. Methods can differ by half an eV or more on such a carrier, even on one structure.", "The study in r²SCAN has these doubts, which the hybrid hasn't tested. With the Fermi level at the valence-band top, Ga on Y's site and a distant vacancy of Ga together cost 2.6 eV less, so there this vacancy may turn into such a pair.", "The charge 0 is stable by only 0.05 eV, which is within this method's error, so it may not be stable at all. In the study in r²SCAN, the last hole at a charge of +3 is bound hardly more deeply, if at all, than one that traps itself in the perfect crystal, which gains 0.83 eV with its self-interaction avoided. So it may belong or pass to the host, and that charge may not be stable. HSE06 often makes so wide a gap too narrow, by a few tenths of an eV or, in the widest, by over 2 eV, so levels may lie further from one edge or both than is given, and one just inside the true gap may be missed."]}, "run_times": {"this_property": ["Our DFT code, r²SCAN single point (60 atoms, 12 k-points): 13 s on 16 vCPUs (Intel Xeon).", "Our DFT code, HSE06 single point with band energies (60 atoms, 6 k-points, bands at 1 k-point): 2.7 min on 32 vCPUs (Intel Xeon).", "Our DFT code, r²SCAN single point with band energies (60 atoms, 24 k-points, bands at 4 k-points): 22 s on 16 vCPUs (Intel Xeon).", "Our DFT code, r²SCAN DFPT Γ-point phonons, permittivity and Born charges with their ground state (60 atoms, 12 k-points, further k-points of its own for the field's response): 8.4 min on 16 vCPUs (Intel Xeon).", "pydefect, finite-size charge corrections, 92 runs: 2 to 6 s each on 4 vCPUs, summing to 4.1 min.", "Its runs, timed or not, include those on the perfect crystal, and the semilocal search for the defect's structures."]}}